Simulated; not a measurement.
{"formula": "Cu3VTe4", "space_group": "P-43m", "property": "core-level shift in X-ray photoemission", "of": {"line": "Cu 2p", "reference": "copper, in space group 225"}, "method": {"name": "r²SCAN without spin–orbit coupling, with a core electron taken out of one atom in a supercell of 32 atoms, and the valence electrons relaxed (ΔSCF). Our own script subtracts the reference crystal's result", "program": "VASP 6.6.1, with our DFT code and pydefect 0.10.1 for a charged supercell's images", "known_error": "In our tests on 31 lines of mostly covalent crystals with a gap and no oxygen or halogen, it missed the measured shifts by 0.3 eV on average, usually too high, and by about 0.9 in diamond, AlN and ZnS, while in ionic oxides most shifts were about 1 eV too high."}, "notes": ["The hole leaves the supercell charged. The screening part includes a correction of +0.21 eV for its periodic images, with the electrons' permittivity of 10.7 that our DFT code gives in r²SCAN.", "Counted from the valence band's top, as the known error's measurements of such crystals are too, a shift tells as much of that top as of the atom's charge. Counted from the Fermi level, as most spectra are, the line would lie higher by up to that top's real distance from the conduction band. The top is r²SCAN's, whose error differs between kinds of state, so a small shift between two crystals with unlike tops may be the functional's.", "If the valence band's top is mainly of the p states of Te, spin–orbit coupling would raise it, and the shift with it, by tenths of an eV.", "A positive shift is a higher binding energy than the reference's. The initial-state part is from the level's depth in the ground state, and the screening part is positive where the hole is screened less well than in the reference. Satellites, vibrations and surfaces are left out.", "The level's depth is from the crystal's own cell, and the screening part from two runs of the supercell with the same settings, with the hole and without. There the hole's atom is a species of its own, and the others may have softer PAW files.", "The reference was calculated at its measured structure.", "The remaining notes are on the crystal's structure and ground state.", "r²SCAN+rVV10 puts Cu's and Ag's filled d levels too high, so such a compound's gap is typically 0.6 to 1.1 eV too narrow, and can close."], "values": {"binding_energy_from_the_valence_band_top_eV": 932.93, "binding_energy_shift_eV": 0.23, "initial_state_part_eV": -0.24, "screening_part_eV": 0.46, "counted_from": "the valence band's top", "reference_counted_from": "the Fermi level"}, "structure": {"cell": {"a": 5.846}, "sites": [["Cu", "3c", 0, 0.5, 0.5], ["V", "1b", 0.5, 0.5, 0.5], ["Te", "4e", 0.2467, 0.2467, 0.2467]], "relaxed_in": "r²SCAN+rVV10", "starting_structure": "a calculated one from the Materials Project"}, "ground_state": {"method": "r²SCAN+rVV10", "program": "our DFT code", "energy_above_hull_meV_per_atom": 0, "magnetic_order": "none"}, "run_times": {"this_property": ["Our DFT code, r²SCAN DFPT permittivity and Born charges with their ground state (8 atoms, 256 k-points, further k-points of its own for the field's response): 20 s on 16 vCPUs (AMD EPYC).", "pydefect, image-charge correction: 2 s on 4 vCPUs (AMD EPYC).", "Its runs, timed or not, include those on its reference."]}}